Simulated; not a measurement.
{"formula": "K2SrCd2Se4", "space_group": "C2/m", "property": "spin–orbit splittings at the band edges", "method": {"name": "r²SCAN with spin–orbit coupling", "program": "dft", "known_error": "In our tests on 11 semiconductors with no atom heavier than tellurium, r²SCAN's split-off energies were typically 5% under the measured ones (in Carrier and Wei, arXiv:cond-mat/0403409), while its gaps are usually too narrow, and its spin splittings have had only one test against measurement (Sakano et al., arXiv:1205.3005)."}, "notes": ["The bands, and so the gap, were made self-consistent with spin–orbit coupling, with no atom moved.", "The crystal has an inversion, which with time reversal keeps every level twofold, so no band's spins are split.", "The remaining notes are on the crystal's structure and ground state.", "The gap in r²SCAN+rVV10 is typically 20 to 30% too narrow, by our tests."], "structure": {"cell": {"a": 16.409, "b": 4.331, "c": 8.041, "beta": 110.28}, "sites": [["K", "4i", 0.1214, 0, 0.5474], ["Sr", "2a", 0, 0, 0], ["Cd", "4i", 0.3281, 0, 0.0181], ["Se", "4i", 0.2106, 0, 0.1971], ["Se", "4i", 0.4814, 0, 0.254]], "relaxed_in": "r²SCAN+rVV10", "starting_structure": "a calculated one from the Alexandria database"}, "values": {"r²SCAN_gap_without_the_coupling_eV": 1.68, "r²SCAN_gap_with_the_coupling_eV": 1.64, "valence_top_at": "Γ", "conduction_bottom_at": "Γ", "valence_spin_splitting_meV": 0, "valence_spin_splitting_coefficient_α_eV_Å": 0, "conduction_spin_splitting_meV": 0, "conduction_spin_splitting_coefficient_α_eV_Å": 0}, "ground_state": {"method": "r²SCAN+rVV10", "program": "dft", "energy_above_hull_meV_per_atom": 18, "magnetic_order": "none"}, "notes_on_the_results": {"notes": ["Without the coupling, neither edge is a threefold level that lies clear of the other bands, so no split-off energy is given."]}, "run_times": {"this_property": ["r²SCAN single point, 2 runs (9 atoms): 8 s (36 k-points) and 19 s (160 k-points) on 4 vCPUs (Intel Xeon).", "r²SCAN single point with band energies, 3 runs (9 atoms, 36 k-points): from 11 s (bands at 20 k-points) to 26 s (bands at 85 k-points) on 4 vCPUs (Intel Xeon), summing to 55 s.", "r²SCAN+SOC single point with band energies (9 atoms, 36 k-points, with a search for the band edges over many further k-points): 6 s on 16 vCPUs (AMD EPYC).", "Together these used 7.1 vCPU-minutes."]}}